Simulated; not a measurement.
{"formula": "La5Rh3", "space_group": "P-1", "property": "electric field gradients and quadrupole couplings", "method": {"name": "r²SCAN", "program": "dft", "known_error": "In our tests on 74 crystals, 83 quadrupole couplings of various elements lay typically 10% from the measured ones, and within 25% four times in five, though small ones can be far off."}, "notes": ["The gradients are for atoms at rest. Vzz is the tensor's principal value of largest size. A coupling is the size of eQVzz/h, for the isotope's tabulated quadrupole moment Q (Stone, IAEA, INDC(NDS)-0833, 2021). A site's number counts its element's sites in the structure's order."], "caution": "Some of these results are doubtful; see the notes after them.", "values": {"sites": {"La1": {"Vzz_1e21_V_per_m2": -6.63, "asymmetry": 0.39, "Vzz_axis": "at 87° to its shortest bond (to Rh)", "isotope": "139La", "quadrupole_coupling_size_MHz": 33.0, "highest_NQR_line_MHz": 6.97}, "La2": {"Vzz_1e21_V_per_m2": -3.53, "asymmetry": 0.91, "Vzz_axis": "at 50° to its shortest bond (to Rh)", "isotope": "139La", "quadrupole_coupling_size_MHz": 17.6, "highest_NQR_line_MHz": 3.43}, "La3": {"Vzz_1e21_V_per_m2": 1.89, "asymmetry": 0.41, "Vzz_axis": "at 53° to its shortest bond (to Rh)", "isotope": "139La", "quadrupole_coupling_size_MHz": 9.39, "highest_NQR_line_MHz": 1.98}, "La4": {"Vzz_1e21_V_per_m2": -6.02, "asymmetry": 0.77, "Vzz_axis": "at 46° to its shortest bond (to Rh)", "isotope": "139La", "quadrupole_coupling_size_MHz": 30.0, "highest_NQR_line_MHz": 6.02}, "La5": {"Vzz_1e21_V_per_m2": -5.81, "asymmetry": 0.34, "Vzz_axis": "at 82° to its shortest bond (to Rh)", "isotope": "139La", "quadrupole_coupling_size_MHz": 28.9, "highest_NQR_line_MHz": 6.13}, "Rh1": {"Vzz_1e21_V_per_m2": -9.38, "asymmetry": 0.45}, "Rh2": {"Vzz_1e21_V_per_m2": 9.47, "asymmetry": 0.94}, "Rh3": {"Vzz_1e21_V_per_m2": -4.56, "asymmetry": 0.97}}}, "structure": {"cell": {"a": 6.928, "b": 7.478, "c": 9.178, "alpha": 87.54, "beta": 79.57, "gamma": 78.04}, "sites": [["La", "2i", 0.0241, 0.2974, 0.3355], ["La", "2i", 0.1238, 0.8101, 0.2448], ["La", "2i", 0.2734, 0.4352, 0.9556], ["La", "2i", 0.3621, 0.9101, 0.8348], ["La", "2i", 0.4573, 0.2654, 0.5365], ["Rh", "2i", 0.0129, 0.1918, 0.04], ["Rh", "2i", 0.2001, 0.9952, 0.5412], ["Rh", "2i", 0.3987, 0.4605, 0.2513]], "relaxed_in": "r²SCAN", "starting_structure": "a calculated one from the Alexandria database"}, "ground_state": {"method": "r²SCAN", "program": "dft", "energy_above_hull_meV_per_atom": 0, "magnetic_order": "none"}, "notes_on_the_results": {"notes": ["At Rh1, Rh2 and Rh3, a coarser mesh of k-points may change the gradient by up to a quarter, or by 0.04 × 10²¹ V/m² where it is small.", "Where the asymmetry is near 1, Vzz's sign and axis say little."]}, "run_times": {"this_property": ["r²SCAN single point with electric field gradients, 2 runs (16 atoms): 41 s (210 k-points) and 81 s (432 k-points) on 16 vCPUs (AMD EPYC)."]}}